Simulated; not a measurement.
{"formula": "CsK3Se2", "space_group": "Pmc2_1", "property": "band gap", "method": {"name": "HSE06, without phonons or spin–orbit coupling, but for the values that name the coupling", "program": "dft", "known_error": "In our tests on 150 semiconductors to which it gave 1 to 4 eV, HSE06 missed the measured gap by 0.3 eV on average, and was up to about 1 eV too narrow in ionic ones."}, "notes": ["In our tests on 16 gaps under 4 eV, HSE06 with the coupling was 0.2 eV narrower than measured on average, and it can be 1 eV narrower in an ionic crystal."], "structure": {"cell": {"a": 5.193, "b": 9.748, "c": 8.422}, "sites": [["Cs", "2a", 0, 0.0636, 0], ["K", "2a", 0, 0.3288, 0.3727], ["K", "2b", 0.5, 0.1762, 0.6741], ["K", "2b", 0.5, 0.4304, 0.0439], ["Se", "2a", 0, 0.3624, 0.7576], ["Se", "2b", 0.5, 0.1511, 0.2835]], "relaxed_in": "r²SCAN+rVV10", "starting_structure": "a calculated one from the Alexandria database"}, "values": {"band_gap_eV": 3.01, "gap_type": "direct", "valence_top_at": "Γ", "conduction_bottom_at": "Γ", "least_direct_gap_eV": 3.01, "band_gap_with_spin_orbit_eV": 2.94}, "ground_state": {"method": "r²SCAN+rVV10", "program": "dft", "energy_above_hull_meV_per_atom": 12, "band_gap_eV": 2.58, "magnetic_order": "none"}, "notes_on_the_results": {"notes": ["The gap with spin–orbit coupling is HSE06's, less the 0.07 eV that the coupling takes from the gap in r²SCAN on this structure."]}, "run_times": {"this_property": ["HSE06 single point with band energies (12 atoms, 45 k-points, bands at 7 k-points): 48 s on 16 vCPUs (Intel Xeon).", "r²SCAN single point, 2 runs (12 atoms): 13 s (24 k-points) and 23 s (90 k-points) on 4 vCPUs (Intel Xeon).", "r²SCAN single point with band energies (12 atoms, 24 k-points, bands at 54 k-points): 19 s on 16 vCPUs (Intel Xeon).", "r²SCAN single point with band energies (12 atoms, 24 k-points, bands at 4 k-points): 18 s on 4 vCPUs (Intel Xeon).", "r²SCAN+SOC single point with band energies (12 atoms, 24 k-points, with a search for the band edges over many further k-points): 45 s on 16 vCPUs (AMD EPYC).", "Together these used 33 vCPU-minutes.", "Of these, the runs added for a study of the band edges with spin–orbit coupling (methods run: r²SCAN, r²SCAN+SOC) used 21 vCPU-minutes.", "A calculation may also rest on runs that weren't added for it."]}}